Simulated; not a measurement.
{"formula": "SrLaO", "space_group": "C2/m", "property": "surface energy and work function", "of": {"face": "(1 0 0)", "terminations": ["Sr, with Sr at 0.22 Å and Sr at 3.55 Å beneath it as cut", "2 La, with 4 O at 1.17 Å beneath it as cut"]}, "method": {"name": "r²SCAN+rVV10 on a slab", "program": "dft", "known_error": "In our r²SCAN tests on four faces of Fe and Ni, work functions were 0.25 to 1.0 eV too low, and Fe's mean surface energy matched measurement; other magnets' are untested."}, "notes": ["The slab was started in the crystal's magnetic order, and no other was tried at the face.", "The surface stress is rough: in our test on one face of a metal, it went from 0.8 to 1.9 N/m with the mesh and the thickness.", "The cut breaks 17.6 Sr–La (4.27 to 4.59 Å) bonds per nm², for the two new faces together.", "The slab's two sides differ, so its energy and stress are their means, and any pair of numbers is in the order of the terminations.", "The slab is bare and stoichiometric. A learned potential (PET-OMat) chose its cut and starting positions, from which r²SCAN+rVV10 relaxed it, with its middle held. A reconstruction may have been missed, and no other thickness was tried.", "The remaining notes are on the crystal's structure and ground state.", "Without a U, r²SCAN+rVV10 can turn an insulating oxide or halide with moments into a metal.", "r²SCAN+rVV10 can give a metal moments that are too large, or that the real one lacks, and can choose the wrong order."], "caution": "The crystal's structure or ground state is in some doubt; see the notes after the results.", "structure": {"cell": {"a": 26.379, "b": 4.157, "c": 8.178, "beta": 92.16}, "sites": [["Sr", "4i", 0.0631, 0, 0.35], ["Sr", "4i", 0.4285, 0, 0.1452], ["La", "4i", 0.2051, 0, 0.1171], ["La", "4i", 0.206, 0, 0.622], ["O", "4i", 0.2515, 0, 0.8754], ["O", "4i", 0.2497, 0, 0.3747]], "relaxed_in": "r²SCAN+rVV10", "starting_structure": "a calculated one from the Alexandria database", "slab": {"atoms": 12, "thickness_A": 13.2, "surface_cell": {"a": 4.16, "b": 8.18, "gamma": 90.0}}}, "values": {"mean_surface_energy_J_per_m2": 0.47, "work_function_eV": [2.76, 3.3], "mean_tensile_surface_stress_averaged_over_directions_N_per_m": 0.3, "outer_atoms_move_out_from_slab_middle_A": [{"Sr": -0.22}, {"La": 0.0}]}, "ground_state": {"method": "r²SCAN+rVV10", "program": "dft", "energy_above_hull_meV_per_atom": 55, "magnetic_order": "ferrimagnetic", "kind_of_order_is_decided_in_this_method": false}, "notes_on_the_results": {"notes": ["Another cut of this face gives 0.42 J/m².", "The remaining notes are on the crystal's structure and ground state.", "The magnetic order is undecided, since a rougher run with opposed spins, which are slight within the atomic spheres, ended near or below parallel spins and wasn't followed up."]}, "run_times": {"this_property": ["The learned potential PET-OMat, first guess at the structure, which DFT may not use (12 atoms): 16 s on 4 vCPUs (AMD EPYC).", "The learned potential PET-OMat, screening and relaxations of candidate slabs, 3 runs (at most 96 atoms): from 82 s (1 face) to 8.2 min (13 faces) on 16 vCPUs (AMD EPYC), summing to 13 min.", "r²SCAN+rVV10 relaxation in a fixed cell, 7 runs (spin-polarised, cell with vacuum): from 49 s (12 atoms, 45 k-points, 4 steps) to 6.8 min (24 atoms, 27 k-points, 7 steps) on 16 vCPUs (AMD EPYC), summing to 28 min.", "r²SCAN+rVV10 single point, 9 runs (spin-polarised): from 71 s (12 atoms, 91 k-points, cell with vacuum) to 8.4 min (24 atoms, 52 k-points, cell with vacuum) on 16 vCPUs (AMD EPYC), summing to 48 min.", "Together these used 24 vCPU-hours.", "These runs were for 6 cuts of its faces together."]}}